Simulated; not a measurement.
{"formula": "Cu2FeCrO4", "space_group": "P-3m1", "property": "infrared spectrum", "method": {"name": "r²SCAN+U (U = 2.5 eV on Fe and 1 eV on Cr), from the harmonic vibrations at Γ and the Born charges, with those charges from Berry phases, and with the electronic permittivity in HSE06", "program": "dft", "known_error": "In our tests of r²SCAN on 200 measured infrared and Raman lines of 41 crystals, half of the frequencies were within 1.6% and nine in ten within 7%, soft ones worst, but no intensity was compared with a measurement; none of those tests was on a magnet."}, "notes": ["In our tests HSE06's electronic permittivity was 5% below the measured one in MnO, and 7 to 25% below PBEsol+U's in four oxides.", "By symmetry, the optical modes are 3A1g + 3Eg, seen in Raman spectra alone; and 4A2u + 4Eu, seen in infrared spectra alone.", "Only a few kinds of bond are examined in naming a mode's motion, so it may also stretch others.", "The lines are at their harmonic, transverse frequencies. Stability away from Γ wasn't calculated. Intensities are areas, averaged over directions and for a mole of the formula as it's written. A relative one has the largest as 100, and is null where symmetry forbids the line. Brackets give the direction of the field that is absorbed. Only the main shares of the kinetic energy are given.", "The remaining notes are on the crystal's structure and ground state.", "r²SCAN binds monovalent Cu in oxides too weakly against divalent Cu and the metal, by about 0.1 eV for each Cu atom in our test against measurement. So it makes Cu₂O unstable against CuO and Cu, though the real one is stable.", "In our tests on oxides, the gap in r²SCAN with a U missed measured ones by 0.5 eV on average, and was about as often too wide as too narrow.", "r²SCAN+U can choose the wrong magnetic order, or give one to a crystal that really has none."], "caution": "Some of these results are doubtful; see the notes after them.", "structure": {"cell": {"a": 3.012, "c": 11.391}, "sites": [["Cu", "2d", "1/3", "2/3", 0.2522], ["Fe", "1a", 0, 0, 0], ["Cr", "1b", 0, 0, 0.5], ["O", "2d", "1/3", "2/3", 0.0918], ["O", "2d", "1/3", "2/3", 0.4132]], "relaxed_in": "r²SCAN+U (U = 2.5 eV on Fe and 1 eV on Cr)", "starting_structure": "a calculated one from the Open Quantum Materials Database"}, "values": {"infrared_active_lines": 8, "strongest_line_cm-1": 488, "its_intensity_km_per_mol": 1888, "total_intensity_km_per_mol": 4736, "highest_polar_longitudinal_frequency_cm-1": 750, "lines": [{"frequency_cm-1": 54, "symmetry": "Eu (⊥ c)", "relative_intensity": 0, "raman_active": false, "kinetic_energy": "Fe 35%, O 34%, Cr 31%"}, {"frequency_cm-1": 107, "symmetry": "Eg", "relative_intensity": null, "raman_active": true, "kinetic_energy": "Cu 99%"}, {"frequency_cm-1": 138, "symmetry": "Eu (⊥ c)", "relative_intensity": 0, "raman_active": false, "kinetic_energy": "Cu 56%, Cr 18%, Fe 17%"}, {"frequency_cm-1": 248, "symmetry": "A1g", "relative_intensity": null, "raman_active": true, "kinetic_energy": "Cu 88%"}, {"frequency_cm-1": 253, "symmetry": "A2u (∥ c)", "relative_intensity": 0, "raman_active": false, "kinetic_energy": "Fe 50%, Cr 36%"}, {"frequency_cm-1": 343, "symmetry": "Eu (⊥ c)", "relative_intensity": 93, "raman_active": false, "kinetic_energy": "O 69%, Fe 29%"}, {"frequency_cm-1": 360, "symmetry": "A2u (∥ c)", "relative_intensity": 3, "raman_active": false, "kinetic_energy": "Cu 43%, Cr 33%, Fe 23%"}, {"frequency_cm-1": 366, "symmetry": "Eg", "relative_intensity": null, "raman_active": true, "kinetic_energy": "O 99%"}, {"frequency_cm-1": 466, "symmetry": "Eg", "relative_intensity": null, "raman_active": true, "kinetic_energy": "O 100%"}, {"frequency_cm-1": 488, "symmetry": "Eu (⊥ c)", "relative_intensity": 100, "raman_active": false, "kinetic_energy": "O 66%, Cr 33%"}, {"frequency_cm-1": 641, "symmetry": "A2u (∥ c)", "relative_intensity": 36, "raman_active": false, "kinetic_energy": "O 81%", "motion": "stretches Cu–O"}, {"frequency_cm-1": 697, "symmetry": "A1g", "relative_intensity": null, "raman_active": true, "kinetic_energy": "O 100%", "motion": "stretches Cu–O"}, {"frequency_cm-1": 699, "symmetry": "A2u (∥ c)", "relative_intensity": 18, "raman_active": false, "kinetic_energy": "O 82%", "motion": "stretches Cu–O"}, {"frequency_cm-1": 738, "symmetry": "A1g", "relative_intensity": null, "raman_active": true, "kinetic_energy": "O 88%", "motion": "stretches Cu–O"}]}, "ground_state": {"method": "r²SCAN+U", "program": "dft", "energy_above_hull_meV_per_atom": 8, "magnetic_order": "ferrimagnetic", "kind_of_order_is_decided_in_this_method": false}, "notes_on_the_results": {"notes": ["The second strongest line, at 343 cm⁻¹, is 93% as strong as the strongest, so a small error could make them change places.", "The Born charges, as means over directions and each element's atoms, are 0.80 for Cu, 3.55 for Fe, 3.33 for Cr and −2.12 for O. A line's dipole needn't follow from the mean Born charges, since their principal values run from 0.55 to 1.29 for Cu, from 2.29 to 4.19 for Fe and from 2.45 to 3.77 for Cr.", "The remaining notes are on the crystal's structure and ground state.", "The magnetic order is undecided, since the lowest states are too close to rank with confidence.", "The gap depends on the order: in r²SCAN+U and on the same k-points, another state, with a net moment of 3.0 μB per formula unit, has a gap that is 0.20 eV wider."]}, "run_times": {"this_property": ["r²SCAN+U finite-difference Γ-point phonons with their ground state (8 atoms, 300 k-points, spin-polarised): 46 s on 16 vCPUs (AMD EPYC).", "r²SCAN+U single point with Berry-phase polarisation (8 atoms, 576 k-points, spin-polarised): 10 s on 4 vCPUs (AMD EPYC).", "r²SCAN+U single point with Berry-phase polarisation, 8 runs (8 atoms, 576 k-points, spin-polarised): 9 to 13 s each on 16 vCPUs (AMD EPYC), summing to 86 s.", "HSE06 single point (8 atoms, 98 k-points, spin-polarised): 10 s on 16 vCPUs (Intel Xeon).", "HSE06 DFPT permittivity and Born charges with their ground state (8 atoms, 98 k-points, further k-points of its own for the field's response, spin-polarised): 1.9 min on 16 vCPUs (AMD EPYC).", "Together these used 69 vCPU-minutes."]}}